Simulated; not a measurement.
{"property": "XPS core-level shifts at a defect", "host": "rutile GeO₂", "formula": "GeO2", "space_group": "P4_2/mnm", "defect": "Si on a site of Ge next to Si on a site of Ge", "symbol": "Si_Ge–Si_Ge(0)", "charge": 0, "series": ["Core-level shifts of Si in rutile GeO₂", "Core-level shifts of the host's atoms around a guest on a site of Ge next to Si on a site of Ge in rutile GeO₂"], "method": "Every value is calculated by DFT, and not measured, in the plane-wave PAW program VASP 6.6.1. The cell has 144 sites, on a lattice from r²SCAN in our DFT code, with one mean-value k-point, a cutoff of 410 eV, a finer grid for the density than usual and the PAW files Ge_d_GW, O and Si_GW. The start is the lowest state of this charge in an earlier search of many sites, shapes and spins, in r²SCAN and HSE06. Its relaxation is in the meta-GGA r²SCAN, as a closed shell. That state's bonds, charges and core levels are used to choose at most three atoms, within 5.5 Å of the defect. On that structure, r²SCAN, the screened hybrid HSE06 and the GGA PBEsol give each one's binding energy as the difference of two total energies (ΔSCF), without and with a whole core hole. Its electron leaves the cell, the valence electrons relax, and the atoms and the other core electrons are held. The hole has no spin, and there is no spin–orbit coupling. Such an energy holds a constant of the PAW file, so only its shift is given, from a reference in the same supercell. Our own code aligns each cell with the perfect one by its far atoms' core levels, and takes out the potential of a charged defect's images, as Kumagai and Oba's point charges (Phys. Rev. B 89, 195205) in the crystal's calculated static permittivity. Bader charges are from critic2, with the smooth valence density summed in the whole density's basins, so they can differ from all-electron ones. The warm-ups start from neutral atoms' density, which in a charged cell draws a harmless warning from VASP's mixer (BRMIX).", "definitions": "A positive shift is to a higher binding energy. It's that between two peaks of one sample, with one Fermi level, in the limit of few defects. A defect that moves the Fermi level also moves all the peaks together, which isn't counted. A charged defect's own potential is counted, with no screening by free carriers or by a nearby defect of the other sign. The initial-state part is from the Kohn–Sham core level in the ground state, and the screening part is the rest, which is negative where the electrons screen the hole better than at the reference. The final state is the one that an SCF with a closed shell reached, and there are no satellites, widths or intensities. Few atoms lie beside a dilute defect, so a shift doesn't show that its peak could be seen. A small v is a vacancy.", "lab_check": "This method missed its lab check, whose mark was a mean miss of 25%. On 36 shifts of a host's atom with one or two known bonds changed, r²SCAN's mean miss was 0.63 eV, or 56% of the measured shifts' mean size (59% in HSE06 and 52% in PBEsol). Of the 34 that were measured at 0.3 eV or more, it gave 33 the right sign and 1 almost no shift, but it gave the smaller shift of Si–H in silicon the wrong sign. All are lines of O, C, Si, Ge or As, so no metal's line was checked, and none was measured at a lone defect in a bulk crystal. They are of the same bond at a surface, at an interface or in a film, where its strain, screening and charge differ. Our shift was too large in 13 of the 14 where our defect was charged (mostly O–H), and too small in 15 of the 22 where it was neutral. On 6 shifts between two forms of a guest, mostly in heavily doped or implanted samples, r²SCAN's mean miss was 2.55 eV (89%), with every sign right. Most of that miss is from two shifts in SiO₂ between forms of opposite charge, which it made about 2.5 times too large.", "known_error": "In our tests in r²SCAN, a cell about twice as large moved 35 shifts at 16 charged defects by a mean 0.02 eV (1.5% of their mean size) and at most 0.08, and 12 shifts at 6 neutral ones by a mean 0.04 eV (6%) and at most 0.15, at a deep defect in silicon. A cutoff of 600 eV with harder PAW files for the light elements moved 20 shifts by a mean 0.01 eV (0.7%). Like atoms' core levels in the perfect cells differ by up to 0.04 eV, and mostly by under 0.01, so a shift of under 0.1 eV means little. Searching 61 defects again, with three times the random moves, found a lower state at 7 of their 183 stable charges (4%).", "notes": ["In our tests on a few gas molecules, the frozen core of this PAW file for Si made Si 2p shifts about 10% larger than all-electron ΔSCF's in PySCF with bonds to F or Cl, and about 20% with bonds to O."], "lines": [{"line": "Si 2p", "atom": "Si1", "which": "the defect's own Si", "neighbours_in_r²SCAN": "6 O at 1.79 to 1.88 Å", "Bader_charge_in_r²SCAN_e": 3.25, "against": "the line of Si_Ge(0) in the same crystal", "shift_eV": {"r²SCAN": 0.03, "HSE06": 0.03, "PBEsol": 0.03}, "agreement_between_methods": "The three methods agree that it's within 0.1 eV of zero. They span 0.00 eV.", "parts_in_r²SCAN_eV": {"initial_state": 0.03, "screening": 0.0}, "alignment_and_images_included_in_r²SCAN_eV": 0.02, "reference_sites_in_r²SCAN": [{"neighbours": "6 O at 1.79 to 1.85 Å", "Bader_charge_e": 3.25}]}, {"line": "O 1s", "atom": "O10", "which": "the O whose bonds the defect changes most, or one of several such, which is on or near a site of its own, 1.8 Å from the nearest part of the defect", "neighbours_in_r²SCAN": "2 Si at 1.81 to 1.88 Å and 1 Ge at 1.90 Å", "Bader_charge_in_r²SCAN_e": -1.5, "against": "the line of O in the perfect crystal", "shift_eV": {"r²SCAN": 0.04, "HSE06": 0.02, "PBEsol": 0.05}, "agreement_between_methods": "The three methods agree that it's within 0.1 eV of zero. They span 0.03 eV.", "parts_in_r²SCAN_eV": {"initial_state": -0.18, "screening": 0.22}, "alignment_and_images_included_in_r²SCAN_eV": 0.04, "reference_sites_in_r²SCAN": [{"neighbours": "3 Ge at 1.88 to 1.91 Å", "Bader_charge_e": -1.29}]}], "structure_in_r²SCAN": {"shape": "One Si lies on a 6-fold site of Ge, with 6 O at 1.79 to 1.88 Å. One Si lies on a 6-fold site of Ge, with 6 O at 1.78 to 1.84 Å. Those two atoms are 3.39 Å apart.", "largest_force_eV_per_Å": 0.02, "triplet_above_the_closed_shell_at_this_structure_and_k_point_eV": 3.27, "nearest_and_most_shifted_atoms": {"columns": "atom, x, y and z (Å from the defect's middle), Bader charge (e), and initial-state shift (eV; Ge 2p, O 1s and Si 2p) from its own site in the perfect crystal, or for one of the defect's own atoms from its reference", "rows": ["Si1 1.091 1.091 -0.707 +3.25 +0.03", "Si2 -1.091 -1.091 0.707 +3.25 +0.00", "O3 -0.271 -0.271 2.064 -1.41 -0.03", "O4 -1.922 -1.922 -0.637 -1.41 -0.07", "O5 0.273 1.939 0.635 -1.41 -0.09", "O6 1.939 0.273 0.635 -1.41 -0.09", "O7 0.256 1.914 -2.061 -1.41 -0.05", "O8 1.914 0.256 -2.061 -1.41 -0.05", "O9 -1.933 -1.933 2.066 -1.40 -0.10", "O10 -0.234 -0.234 -0.640 -1.50 -0.18", "O11 -2.407 0.201 0.713 -1.39 -0.10", "O12 0.202 -2.408 0.713 -1.39 -0.10", "O13 2.403 2.403 -0.719 -1.39 -0.14", "Ge14 1.088 1.088 2.106 +2.57 +0.07", "Ge15 -1.090 -1.090 -2.108 +2.57 +0.03", "Ge16 1.096 1.095 -3.546 +2.57 +0.06", "Ge17 -3.301 -3.302 -0.709 +2.58 +0.09"]}, "references": {"Si_Ge(0)": "One Si lies on a 6-fold site of Ge, with 6 O at 1.79 to 1.85 Å."}, "primitive_cell_Å": ["0.0000 0.0000 2.8701", "4.4116 0.0000 0.0000", "0.0000 4.4116 0.0000"], "supercell_matrix": [[3, 0, 2], [-3, 2, 0], [-3, 0, 2]], "nearest_image_Å": 12.3}, "run_times": ["r²SCAN relaxation in VASP, with core levels and a triplet's single point, 2 runs (144 atoms): 933 to 1,217 s each on 16 vCPUs (AMD EPYC, Intel Xeon).", "r²SCAN relaxation of the perfect cell in VASP, with core levels (144 atoms): 446 s on 16 vCPUs (AMD EPYC).", "r²SCAN single point in VASP, and its Bader charges in critic2, 3 runs (144 atoms): 380 to 471 s each on 16 vCPUs (AMD EPYC, Intel Xeon).", "r²SCAN single points without a core hole and with each, in VASP, from a semilocal warm-up, 3 runs (144 atoms): 425 to 1,242 s each on 16 vCPUs (AMD EPYC, Intel Xeon).", "HSE06 single point without a core hole, in VASP, from a semilocal warm-up, 3 runs (144 atoms): 1,012 to 1,397 s each on 16 vCPUs (AMD EPYC).", "HSE06 single point with a core hole, in VASP, from a semilocal warm-up, 4 runs (144 atoms): 1,041 to 1,836 s each on 16 vCPUs (AMD EPYC, Intel Xeon).", "PBEsol single points without a core hole and with each, in VASP, from a semilocal warm-up, 3 runs (144 atoms): 307 to 480 s each on 16 vCPUs (AMD EPYC).", "PBEsol single point without a core hole, in VASP, from a semilocal warm-up (144 atoms): 263 s on 16 vCPUs (AMD EPYC)."]}